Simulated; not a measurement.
{"formula": "Mn5Co", "space_group": "P4/mmm", "property": "Bader charges", "method": {"name": "r²SCAN, with Bader's analysis of the density", "program": "our DFT code", "known_error": "In our tests on over 100 crystals, our DFT code's and VASP's mean charges of an element differed by 0.01 e in the median, and by about 0.3 e at most, in perchlorates, where our DFT code's match a calculation with all the electrons."}, "notes": ["Sites are numbered by element in the order of the structure's list, and are given only where an element's atoms differ by 0.05 e or more.", "A Bader charge is not an oxidation state: in a salt it's usually smaller, and in an alloy it also counts how the atoms share the space.", "Our own script averages the atoms' charges, and gives any maximum of the density on a bond between two like atoms of a non-metal or metalloid to those atoms.", "Electrons between the atoms, as in an electride, count as an atom's unless the density has a maximum there.", "The remaining notes are on the crystal's structure and ground state.", "r²SCAN puts the magnetic metals Cr, Fe and Co too low in energy beside many of their compounds, so one that has been made can seem unstable, most of all where that element is among its competing phases.", "r²SCAN can give a metal moments that are too large, or that the real one lacks, and can choose the wrong order.", "r²SCAN's large moments on Mn made several metals' volumes over 5% too large in our tests."], "caution": "The crystal's structure or ground state is in some doubt; see the notes after the results.", "structure": {"cell": {"a": 2.948, "c": 9.433}, "sites": [["Mn", "1a", 0, 0, 0], ["Mn", "2g", 0, 0, 0.353], ["Mn", "2h", 0.5, 0.5, 0.1869], ["Co", "1d", 0.5, 0.5, 0.5]], "relaxed_in": "r²SCAN", "starting_structure": "a calculated one from the Alexandria database"}, "values": {"mean_charges_e": {"Mn": 0.11, "Co": -0.54}, "charges_of_unlike_sites_e": {"Mn1": 0.04, "Mn2": 0.2, "Mn3": 0.05}, "mean_basin_volumes_Å3": {"Mn": 13.7, "Co": 13.4}}, "ground_state": {"method": "r²SCAN", "program": "our DFT code", "energy_above_hull_meV_per_atom": 12, "magnetic_order": "ferrimagnetic"}, "notes_on_the_results": {"notes": ["The remaining notes are on the crystal's structure and ground state.", "The crystal's relaxation moved far from the starting structure."]}, "run_times": {"this_property": ["Our DFT code, r²SCAN single point with Bader charges (6 atoms, 1,152 k-points, spin-polarised): 52 s on 4 vCPUs (Intel Xeon)."]}}